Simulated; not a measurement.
{"step": "Ta(CH3O)2* + H* → Ta(CH3O)* + CH3OH*", "face": "ε-TaN(10-11)", "about": "Part of a network of reactions for the thermal atomic layer deposition of TaN on itself. The slab was cut from the crystal at rev-vdW-DF2's lattice (a = 5.210, c = 2.913 Å), and is 9.2 Å thick, with its lowest 58% of atoms held and N outermost. In rev-vdW-DF2 it had the lowest surface energy of 12 endings with the film's own formula, of 4 low-index faces that aren't polar, each in its smallest cell. In rev-vdW-DF2's tests of this slab with Cl, CO and an adatom, a finer k-mesh than the energies' moved an energy of adsorption by up to 0.02 eV (0.7%), a wider cell (where the site was the same) by 0.006 eV (0.3%), and more held layers by 0.03 eV (1.1%), where the percentages are of those energies' mean size. Vibrations are taken on a rigid slab, so by the reduced mass the stretch of a bond to one of its N, other than H's, can be a quarter or more too low. The film is taken to be this form of the crystal, though it may grow in another, or be amorphous.", "method": "Plane-wave PAW DFT in our DFT code. rev-vdW-DF2 made the structures and vibrations, from starts that learned potentials proposed, and r²SCAN+rVV10, optB88-vdW and RPBE are single points on those structures. optB88-vdW is close kin to rev-vdW-DF2, so their agreement shows little, and RPBE has no dispersion, so it binds large fragments too weakly. A star marks what is adsorbed. Each fragment is alone in its cell on a clean face, where a film that grows is crowded and rough. Energies are electronic, with no zero-point energy unless they say so. The slab is Ta48N48, with its lowest 56 atoms held, in a cell of 1.12 nm² by 27.5 Å, with a dipole correction. Its k-mesh is 2×2 shifted for structures and 3×3 shifted for energies, which are extrapolated from a Gaussian smearing of 0.2 eV. Each energy had a search for lower electronic states. rev-vdW-DF2's also tested for a magnet, and the other methods have spin only where it found one. Wavenumbers are with the slab held still, so by the reduced mass the stretch of a bond to one of its atoms is too low, by up to about half where that atom is much the lighter. Reactants and products are each at their lowest found, and apart, from runs that aren't among those timed here. Atoms count as bonded within 1.22 times the sum of their covalent radii plus 0.1 Å, and hollows of different stacking aren't told apart.", "search": "The learned potential PET-MAD began 18 scans and 40 guesses with the bonds half made, and refined the lowest, which it also tried at 24 other places. Another learned potential climbed from 32 copies of the lowest tops. DFT tried 3 of the lowest paths, and a lower one may exist. Moves between sites and conformers are taken to be faster than the step. One calculator jumped between all these structures, which is the likely cause of any warning on its trajectory's energy.", "known_errors": ["Against 15 barriers of small molecules on Ru, Rh, Ir and NiAl, derived from measurements (three are those of functionals that match molecular beams, one of them RPBE), the mean absolute error was 0.41 eV (46% of the mean size) in rev-vdW-DF2, 0.50 (55%) in r²SCAN+rVV10, 0.35 (39%) in optB88-vdW and 0.16 (18%) in RPBE. On average rev-vdW-DF2 put the 7 from the gas 0.56 eV (77%) too low, the 5 splittings on the surface 0.29 eV (31%) too low and the 3 recombinations 0.28 eV (22%) too high. In rev-vdW-DF2, 29 differences between them of over 0.2 eV (0.87 on average) were 58% off, and 86% had the right sign. So rev-vdW-DF2 missed our pass mark (0.2 eV and 25%, with differences under 50% off and 85% right in sign). RPBE met it. Trends between faces are barely tested. No measured case had a halogen, a precursor or a large ligand, or was on Mo or a silicide.", "In all 26 whole reactions that were checked against tabulated enthalpies (of metal halides, carbonyls and RuO₄), all four methods put the way from the gaseous precursor to the film too far uphill, by a mean 1.6 to 1.9 eV a molecule (47% to 57% of the mean size). Their spread doesn't show this error, and how it's shared among the steps is unknown.", "A random 162 steps were searched again on PET-MAD alone, about three times as hard and from another seed. In rev-vdW-DF2 its top was over 0.1 eV lower (about 14% of a typical barrier) in 24, and that much higher in 11. Only 10 of the lower ones were converged saddles that lead to the products, and those were at most 0.5 eV lower.", "As a test of the program alone, VASP made r²SCAN+rVV10 single points on the same structures for 1099 steps of smaller fragments without spin. Its barriers differed from our DFT code's by a mean 0.004 eV (0.6% of their mean size), and by at most 0.03."], "outcome": "The top is a saddle that was converged on DFT's forces, with a negative curvature along its mode. DFT relaxations from its two sides gave the structures before and after it. Those could stop at 0.05 eV/Å, so either may be a shelf and no true minimum. It's the highest point of a path of several stages, not all of which DFT followed.", "top_above_the_reactants_eV": {"rev-vdW-DF2": 2.83, "r²SCAN+rVV10": 3.04, "optB88-vdW": 2.84, "RPBE": 2.37, "range": "0.67 eV, 24% of their mean size (0.21 eV without RPBE)"}, "reaction_energy_eV": {"rev-vdW-DF2": 1.77, "r²SCAN+rVV10": 1.88, "optB88-vdW": 1.8, "RPBE": 1.55, "range": "0.33 eV, 19% of their mean size (0.11 eV without RPBE)", "signs": "agree"}, "rates": {"about": "By transition-state theory, at kT/h over the highest in free energy of the top and the two sides, with no tunnelling, diffusion or count of equivalent paths. Where two fragments meet, a constant is per site, and is to be multiplied by both coverages. The adsorbate's atoms vibrate harmonically on a rigid slab, with imaginary modes and those under 50 cm⁻¹ raised to that, which understates the entropy of what is loosely bound.", "°C": [200, 300, 400], "forward": {"rev-vdW-DF2_zero_point_change_to_the_top_eV": 0.05, "rev-vdW-DF2_prefactor_over_the_top_at_300_°C_per_s": "7.9e+13", "log10_rate_constant_per_s": {"rev-vdW-DF2": [-16.9, -11.4, -7.6], "r²SCAN+rVV10": [-19.2, -13.3, -9.2], "optB88-vdW": [-17.1, -11.6, -7.7], "RPBE": [-12.0, -7.4, -4.2], "range": [7.2, 5.9, 5.0], "range_without_RPBE": [2.3, 1.9, 1.6]}}, "backward": {"rev-vdW-DF2_zero_point_change_to_the_top_eV": -0.04, "rev-vdW-DF2_prefactor_over_the_top_at_300_°C_per_s": "9.4e+12", "log10_rate_constant_per_s": {"rev-vdW-DF2": [2.1, 4.0, 5.4], "r²SCAN+rVV10": [1.0, 3.2, 4.7], "optB88-vdW": [2.2, 4.1, 5.5], "RPBE": [4.7, 6.2, 7.2], "range": [3.7, 3.0, 2.5], "range_without_RPBE": [1.2, 0.9, 0.8]}}}, "in_rev-vdW-DF2": {"apart": {"Ta(CH3O)2*": "Ta to 2 N and 4 Ta; O to 1 Ta", "H*": "H to 2 Ta", "Ta(CH3O)*": "Ta to 2 N and 4 Ta", "CH3OH*": "O to 1 Ta"}, "along_the_path": {"before": {"eV_against_the_top_on_the_structures_mesh": -0.75, "parting_Ta1–O6_Å": 2.22, "forming_O6–H12_Å": 1.02, "bonded": "Ta to 2 N and 4 Ta"}, "top": {"eV_against_the_top_on_the_structures_mesh": 0.0, "parting_Ta1–O6_Å": 3.58, "forming_O6–H12_Å": 0.99, "bonded": "Ta to 2 N and 4 Ta"}, "after": {"eV_against_the_top_on_the_structures_mesh": -1.09, "parting_Ta1–O6_Å": 5.06, "forming_O6–H12_Å": 0.99, "bonded": "Ta to 2 N and 4 Ta; O to 1 Ta"}}, "at_the_top": {"bonds_to_the_slab_Å": {"Ta1–N(s)": [2.0, 2.08], "Ta1–Ta(s)": [2.88, 2.89, 3.08, 3.43]}, "own_bonds_Å": {"C2–O6": 1.43, "Ta1–O11": 1.88, "C7–O11": 1.41}, "bader_charge_e": 0.8, "bader_charges_e": {"Ta1": 1.46, "C2": 0.49, "O6": -1.09, "C7": 0.53, "O11": -1.16}, "work_function_eV": {"clean": 4.28, "with_it": 3.9}, "d_band_centre_of_the_bonded_atoms_when_clean_eV": 0.95, "largest_move_of_a_slab_atom_Å": 0.19, "wavenumbers_cm-1": "48i 28 42 53 71 82 87 95 115 130 143 162 199 217 385 501 986 1053 1130 1137 1141 1148 1325 1416 1423 1434 1439 1447 1451 2907 2923 2962 2989 3002 3019 3348", "structure_Å": "Ta1 0.00 0.00 1.02; C2 3.07 2.38 3.12; H3 2.82 2.51 4.18; H4 3.37 1.34 2.94; H5 3.91 3.04 2.87; O6 1.89 2.73 2.37; C7 0.28 0.34 4.24; H8 -0.59 0.05 4.83; H9 0.42 1.43 4.29; H10 1.18 -0.15 4.65; O11 0.10 -0.05 2.90; H12 2.14 2.74 1.42; Ta(s) -1.72 0.26 -1.28; Ta(s) 0.28 -2.42 -0.86; Ta(s) 0.22 2.83 -0.89; N(s) 0.35 0.78 -0.88; Ta(s) 2.45 0.13 -0.49; N(s) -1.24 -1.31 0.16"}}, "run_times": ["a search for a fragment's poses with the learned potential PET-MAD (107 atoms): 1,120 s on 16 vCPUs (Intel Xeon).", "a search for a step's saddles with the learned potential PET-MAD (108 atoms): 2,594 s on 16 vCPUs (Intel Xeon).", "rev-vdW-DF2 search for a saddle and its ends in our DFT code, with the learned potential PET-MAD choosing the steps, 2 runs (108 atoms): 2,667 to 2,709 s each on 16 vCPUs (AMD EPYC, Intel Xeon).", "rev-vdW-DF2 relaxation of a slab in our DFT code (96 atoms): 72 s on 16 vCPUs (AMD EPYC).", "rev-vdW-DF2 single point on a slab in our DFT code, with a search for lower electronic states, 3 runs (96 to 108 atoms): 88 to 1,253 s each on 16 vCPUs (AMD EPYC, Intel Xeon).", "r²SCAN+rVV10 single point on a slab in our DFT code, with a search for lower electronic states, 2 runs (96 to 108 atoms): 280 to 568 s each on 16 vCPUs (AMD EPYC, Intel Xeon).", "optB88-vdW single point on a slab in our DFT code, with a search for lower electronic states, 2 runs (96 to 108 atoms): 127 to 141 s each on 16 vCPUs (AMD EPYC, Intel Xeon).", "RPBE single point on a slab in our DFT code, with a search for lower electronic states, 2 runs (96 to 108 atoms): 103 to 247 s each on 16 vCPUs (Intel Xeon).", "searches for saddles and their ends with a learned potential, and not DFT (108 atoms): 35 s on one shared H100.", "rev-vdW-DF2 force constants of an adsorbate by finite differences in our DFT code, 2 runs (108 atoms): 1,066 to 1,143 s each on 16 vCPUs (AMD EPYC)."]}